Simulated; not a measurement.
{"title": "On ScF₃(100) at its fivefold site, one Sc atom takes 2 dmae in exchange for the surface's halide", "sort": "ligand exchange", "process": "A model of a step in thermal atomic layer etching. Materials and reagents are varied systematically, so this pair needn't be a known or workable etch.", "surface": "ScF₃(100) at its fivefold site. The reacting atom is one of the top Sc atoms, chosen for its low coordination. It starts with 5 F as neighbours, of which no F is terminal.", "notation": "Each energy is that of its equation's right side less the left, so it's negative where energy is released. What isn't in square brackets is a gas. dmae is 2-dimethylaminoethoxide.", "series": [{"series": "On fluorides and fluorinated surfaces, a metal atom takes 2 dmae in exchange for the surface's halide", "what_changes": "the surface", "here": "ScF₃(100) at its fivefold site"}, {"series": "On ScF₃(100) at its fivefold site, one Sc atom takes 2 of an anionic ligand in exchange for the surface's halide", "what_changes": "the ligand", "here": "dmae"}, {"series": "On ScF₃(100) at its fivefold site, one Sc atom takes one dmae after another", "what_changes": "their number", "here": 2}], "method": {"slab": "The slab was cut from the crystal, at r²SCAN+rVV10's lattice, as a stoichiometric and nonpolar one whose ending the learned potential PET-MAD chose. Both its sides were relaxed in r²SCAN+rVV10 before its lowest atoms were held. For this record DFT relaxed all but the 35 held atoms of the slab's 120 (Sc₃₀F₉₀), in a periodic cell of 12.72 by 12.72 Å at 90° (1.62 nm²) that is 32.5 Å high.", "dft": "Plane-wave PAW DFT in our DFT code, with a cutoff of 570 eV (around which the plane waves fade out), the Γ point alone, Gaussian smearing of 0.02 eV and a dipole correction. Each gas is one molecule in a box, at the same cutoff. Structures were converged on r²SCAN+rVV10's own forces, to 0.03 eV/Å unless a doubt says otherwise, by our optimiser, in which a learned potential only chooses the next point. Each energy is then a single point with a search for lower electronic states, magnetic ones included. The values in HSE06-D3(BJ), rev-vdW-DF2, RPBE and ωB97M-V are such single points on r²SCAN+rVV10's structures, and not those methods' own minima or saddles. RPBE has no dispersion term, so can put a state that dispersion binds, as it does a large adsorbed molecule, far too high.", "search": "Each changed surface was searched with the potential PET-MAD-S 1.6, learned from r²SCAN without spin, with D3(BJ) added, in 192 to 528 relaxations from random starts, short hot dynamics, ligands placed anew and hops of anions. Only forms in which every ligand is whole and bonded to the reacting atom, and no other metal atom has moved by over 1.6 Å, were counted. Those counts include a deeper search, from new starts and with more moves of anions, for the surface with 2 dmae on its Sc atom and 2 F fewer and the surface without its Sc atom and 3 F. The vacancy was also searched without the limit on moves. More starts were then made from these states' forms and their relatives' (with other ligands, or more or fewer, on this slab or a like one), and most were first relaxed and ranked with a second learned potential. Such a start led DFT to the given form of [the surface with 2 dmae on its Sc atom and 2 F fewer], [the surface without its Sc atom and 3 F] and [the surface without its Sc atom and 3 F, with its other metal atoms free to change sites]. This record's counts and times leave out that ranking, and the starts that weren't kept. Molecules' shapes and spins were searched with the learned potential OrbMol-v2. DFT relaxed the lowest one or few of each, and its own lowest is given. A lower form may exist.", "crystal": "The bulk crystal is ScF₃ in the space group Pm-3m, relaxed in r²SCAN+rVV10, with a 5×5×5 mesh of k-points."}, "known_errors": ["This sort missed our check against the temperatures at which chlorosilanes and TiCl₄ begin to etch fluoride powders, which tests only an order. Over 17 cases, the energy of an atom's whole removal from one flat face in r²SCAN+rVV10 put 28 of 38 like pairs (74%) in the measured order, where the mark was 75% and chance gives 50%. Those cases rest on seven slabs, and no other ligand or sort of surface was tested.", "A search with twice the effort and another seed led DFT to a form of one of the changed surfaces over 0.1 eV lower in 11 of 46 repeated cases (by up to 1.33 eV). Those repeats were made without any deeper search. On halides, slabs with 1.5 to 2.1 times the atoms changed 12 cases' energies by 0.076 eV on average (2.1% of their mean size), and by at most 0.22. VASP, on the same structures and where it found the same total moments, changed 26 cases' energies by 0.035 eV on average (1.3% of their mean size), and by at most 0.18. A finer k-mesh changed 24 cases' energies by 0.007 eV on average (0.2% of their mean size), and by at most 0.08.", "With two or more ligands on the atom, one search alone can miss a far lower form. ", "Molecules and crystals passed our check of the changes between like cases, against measured or tabulated enthalpies, which include the vibrations that these energies lack. r²SCAN+rVV10's mean errors, with their shares of the enthalpies' mean size, were 0.17 eV (5%) for 19 sublimations of halides, 0.10 eV (9%) for 13 gaseous dimers and adducts, 0.31 eV (33%) for 9 gas reactions that each exchange two to four F for Cl (half of it from InF₃ alone) and 0.33 eV (35%) for 4 reactions that form gaseous acetylacetonates. In the first two groups its values mostly lie above the enthalpies. On r²SCAN+rVV10's structures the four shares were 4, 8, 50 and 52% in HSE06-D3(BJ); 11, 10, 39 and 46% in rev-vdW-DF2; 43, 42, 41 and 53% in RPBE; 4, 5, 35 and 24% in ωB97M-V.", "Energies are electronic ones, extrapolated to no smearing, with no zero-point, thermal or entropy terms and no spin–orbit coupling. They hold for this slab and coverage, and the slab's size wasn't varied for this case.", "These are differences between minima. No barrier was calculated, nor any decomposition of the ligands, and each gas is the one written molecule, though some would condense or form larger ones."], "doubts": ["Some of these results are doubtful; see the notes after them."], "values": [{"quantity": "energy to take up the last ligand from its acid", "definition": "[the surface with 1 dmae on its Sc atom and 1 F fewer] + Hdmae → [the surface with 2 dmae on its Sc atom and 2 F fewer] + HF", "eV": {"r²SCAN+rVV10": -0.48, "HSE06-D3(BJ)": -0.41, "rev-vdW-DF2": -0.35, "RPBE": 0.65, "ωB97M-V": -0.55}, "agreement": "The 4 methods with dispersion agree on the sign, and span 0.20 eV, or 42% of r²SCAN+rVV10's value. RPBE, without dispersion, has the opposite sign to r²SCAN+rVV10."}, {"quantity": "energy for the atom to leave with its ligands", "definition": "[the surface with 2 dmae on its Sc atom and 2 F fewer] → [the surface without its Sc atom and 3 F] + ScF(dmae)₂", "eV": {"r²SCAN+rVV10": 5.7, "HSE06-D3(BJ)": 6.09, "rev-vdW-DF2": 5.25, "RPBE": 3.64, "ωB97M-V": 5.86}, "agreement": "The 4 methods with dispersion agree on the sign, and span 0.84 eV, or 15% of r²SCAN+rVV10's value. RPBE, without dispersion, has the same sign as r²SCAN+rVV10."}, {"quantity": "energy for the atom to leave as its plain halide", "definition": "[the starting surface] → [the surface without its Sc atom and 3 F] + ScF₃", "eV": {"r²SCAN+rVV10": 5.04, "HSE06-D3(BJ)": 5.53, "rev-vdW-DF2": 4.78, "RPBE": 4.57, "ωB97M-V": 5.09}, "agreement": "The 4 methods with dispersion agree on the sign, and span 0.75 eV, or 15% of r²SCAN+rVV10's value. RPBE, without dispersion, has the same sign as r²SCAN+rVV10."}, {"quantity": "energy of the whole removal from this site", "definition": "[the starting surface] + 2 Hdmae → [the surface without its Sc atom and 3 F] + ScF(dmae)₂ + 2 HF", "eV": {"r²SCAN+rVV10": 4.42, "HSE06-D3(BJ)": 4.94, "rev-vdW-DF2": 4.28, "RPBE": 4.73, "ωB97M-V": 4.45}, "agreement": "The 4 methods with dispersion agree on the sign, and span 0.66 eV, or 15% of r²SCAN+rVV10's value. RPBE, without dispersion, has the same sign as r²SCAN+rVV10."}, {"quantity": "energy of the vacancy's healing", "definition": "[the surface without its Sc atom and 3 F] → [the surface without its Sc atom and 3 F, with its other metal atoms free to change sites]", "eV": {"r²SCAN+rVV10": -0.47, "HSE06-D3(BJ)": -0.46, "rev-vdW-DF2": -0.44, "ωB97M-V": -0.5}}, {"quantity": "energy of the whole removal from the bulk crystal", "definition": "[one Sc atom's share of the bulk crystal] + 2 Hdmae → ScF(dmae)₂ + 2 HF", "eV": {"r²SCAN+rVV10": 3.14, "HSE06-D3(BJ)": 3.11, "rev-vdW-DF2": 2.77, "RPBE": 2.64, "ωB97M-V": 3.14}, "agreement": "The 4 methods with dispersion agree on the sign, and span 0.37 eV, or 12% of r²SCAN+rVV10's value. RPBE, without dispersion, has the same sign as r²SCAN+rVV10."}], "notes": ["In the search for the surface with 2 dmae on its Sc atom and 2 F fewer, the learned potential met a form 0.27 eV below the given one, in which a ligand was no longer bonded to the reacting atom, and which DFT didn't calculate. That form was passed over, so the state may be metastable.", "With 2 dmae, 1 of the surface's own F has gone to a new site, and that state's energy includes this, on which the methods can differ much.", "The energies of leaving and removal are to the vacancy at the atom's own site. Adding the energy of healing gives them once its neighbours have moved. The healed form includes a wider rearrangement of the slab."], "states": {"about": "All of these are r²SCAN+rVV10's, unless a key names another method. An atom's number is its place in the cell, and a bonded neighbour is any atom within about 1.3 times the sum of the covalent radii. A slab's gap and edges are those of the whole thin slab at its k-points, surface states and underside included, so they aren't the material's own. Where a molecule has no bound empty level, its LUMO is a state of its box. The dipole is the whole cell's, and is positive where its positive end is on top. Numbers differ from state to state. Positions are those of the reacting atom, its ligands and their bonded neighbours, or of the atoms around a vacancy, with the vacuum along +z.", "each": [{"state": "the starting surface", "formula": "Sc₃₀F₉₀", "bonded_neighbours_Å": {"Sc23": "F70 1.92, F97 1.98, F98 1.99, F99 1.99, F92 1.99"}, "bonds_that_tie_it_to_the_surface_Å": {"Sc23": [1.92, 1.98, 1.99, 1.99, 1.99]}, "bader_charges_e": {"Sc23": 2.27}, "gap_eV": {"r²SCAN+rVV10": 5.96, "HSE06-D3(BJ)": 7.66}, "band_edges_from_the_vacuum_eV": {"r²SCAN+rVV10": {"highest_filled": -10.08, "lowest_empty": -4.12}, "HSE06-D3(BJ)": {"highest_filled": -11.18, "lowest_empty": -3.52}}, "dipole_e_Å": 0.01, "positions_Å": "Sc23 8.91 1.27 15.91; F70 8.82 1.41 13.99; F92 10.78 0.63 16.08; F97 9.55 3.12 16.28; F98 7.06 1.87 16.30; F99 8.31 -0.61 16.11"}, {"state": "the surface with 1 dmae on its Sc atom and 1 F fewer", "formula": "Sc₃₀C₄H₁₀NOF₈₉", "other_starts_relaxed_by_dft_lie_higher_by_eV": [0.02, 0.07, 0.09], "bonded_neighbours_Å": {"Sc23": "F97 2.02, F96 2.03, F91 2.03, F98 2.04, O120 2.10, N123 2.35"}, "bonds_that_tie_it_to_the_surface_Å": {"Sc23": [2.02, 2.03, 2.03, 2.04]}, "ligands'_bonds_to_metal_atoms_Å": ["dmae: O120–Sc22 2.10, O120–Sc23 2.10, N123–Sc23 2.35"], "rise_from_its_starting_place_Å": 0.19, "bader_charges_e": {"Sc23": 2.23, "O120": -1.22, "N123": -1.1, "sum over the ligands": -0.56}, "gap_eV": {"r²SCAN+rVV10": 4.16, "HSE06-D3(BJ)": 5.53}, "dipole_e_Å": 0.7}, {"state": "the surface with 2 dmae on its Sc atom and 2 F fewer", "formula": "Sc₃₀C₈H₂₀N₂O₂F₈₈", "other_starts_relaxed_by_dft_lie_higher_by_eV": [0.07, 0.17, 0.3, 0.46], "bonded_neighbours_Å": {"Sc23": "F70 2.00, F97 2.01, F98 2.03, F92 2.05, O119 2.10, O135 2.20"}, "bonds_that_tie_it_to_the_surface_Å": {"Sc23": [2.0, 2.01, 2.03, 2.05]}, "ligands'_bonds_to_metal_atoms_Å": ["dmae: O119–Sc23 2.10, O119–Sc30 2.17, N122–Sc30 2.41", "dmae: O135–Sc23 2.20, O135–Sc26 2.10, N138–Sc26 2.33"], "rise_from_its_starting_place_Å": -0.09, "bader_charges_e": {"Sc23": 2.24, "O119": -1.24, "N122": -1.08, "O135": -1.22, "N138": -1.09, "sum over the ligands": -1.17}, "gap_eV": {"r²SCAN+rVV10": 4.65, "HSE06-D3(BJ)": 6.09}, "band_edges_from_the_vacuum_eV": {"r²SCAN+rVV10": {"highest_filled": -6.94, "lowest_empty": -2.29}, "HSE06-D3(BJ)": {"highest_filled": -7.73, "lowest_empty": -1.64}}, "dipole_e_Å": 1.65, "positions_Å": "Sc23 9.14 1.22 15.82; Sc26 5.27 2.50 16.14; Sc30 12.40 0.09 16.15; F70 8.51 1.46 13.94; F92 10.90 0.73 14.87; F97 9.71 3.14 15.99; F98 8.27 -0.62 15.86; O119 10.56 0.54 17.21; C120 10.34 0.19 18.55; C121 11.42 -0.77 18.99; N122 12.73 -0.34 18.49; C123 13.12 0.95 19.09; C124 13.72 -1.36 18.86; H125 10.35 1.09 19.18; H126 9.36 -0.29 18.68; H127 11.43 -0.87 20.09; H128 11.22 -1.76 18.57; H129 12.42 1.74 18.82; H130 14.09 1.24 18.71; H131 13.17 0.87 20.19; H132 14.72 -1.00 18.63; H133 13.55 -2.28 18.30; H134 13.67 -1.57 19.93; O135 7.25 2.00 16.62; C136 7.60 2.50 17.91; C137 6.52 2.12 18.90; N138 5.22 2.70 18.47; C139 5.12 4.11 18.89; C140 4.10 1.97 19.07; H141 8.56 2.09 18.26; H142 7.75 3.59 17.87; H143 6.41 1.03 18.89; H144 6.76 2.44 19.92; H145 5.04 4.17 19.99; H146 6.00 4.66 18.58; H147 4.22 4.56 18.46; H148 4.17 1.99 20.17; H149 4.11 0.93 18.74; H150 3.17 2.45 18.77"}, {"state": "Hdmae", "formula": "C₄H₁₁NO", "bonded_neighbours_Å": {"H1": "O2 0.97"}, "bader_charges_e": {"H1": 0.57, "O2": -1.14, "N5": -1.05}}, {"state": "HF", "formula": "HF", "bonded_neighbours_Å": {"H1": "F2 0.92"}, "bader_charges_e": {"H1": 0.72, "F2": -0.72}}, {"state": "the surface without its Sc atom and 3 F", "formula": "Sc₂₉F₈₇", "other_starts_relaxed_by_dft_lie_higher_by_eV": [0.4, 0.5, 0.62, 0.79], "bonded_neighbours_Å": {"Sc13": "F39 1.91, F69 2.00, F68 2.00, F70 2.00, F61 2.01", "Sc25": "F100 1.99, F109 2.03, F77 2.04, F90 2.04, F99 2.08, F101 2.21", "Sc23": "F97 2.00, F108 2.01, F95 2.02, F71 2.03, F92 2.11, F96 2.16", "Sc24": "F74 1.98, F98 2.00, F94 2.00, F108 2.13, F97 2.13, F99 2.14", "Sc28": "F86 2.00, F105 2.01, F106 2.03, F89 2.04, F109 2.11, F100 2.14", "F95": "Sc23 2.02, Sc22 2.11", "F90": "Sc25 2.04, Sc29 2.09"}, "gap_eV": {"r²SCAN+rVV10": 5.6, "HSE06-D3(BJ)": 7.32}, "dipole_e_Å": 0.18, "positions_Å": "Sc13 8.92 1.25 11.89; Sc23 7.74 -3.77 15.88; Sc24 6.18 -6.68 15.83; Sc25 3.96 2.60 15.89; Sc28 1.01 4.07 15.81; F90 2.55 1.25 15.30; F95 9.05 -5.18 15.27"}, {"state": "ScF(dmae)₂", "formula": "ScC₈H₂₀N₂O₂F", "bonded_neighbours_Å": {"Sc1": "F2 1.89, O19 1.97, O3 1.97, N22 2.33, N6 2.33"}, "bader_charges_e": {"Sc1": 2.07, "F2": -0.77, "O3": -1.23, "N6": -1.09, "O19": -1.23, "N22": -1.09}, "homo_lumo_gap_eV": {"r²SCAN+rVV10": 5.11, "HSE06-D3(BJ)": 5.83}, "positions_Å": "Sc1 9.49 9.60 8.85; F2 9.48 8.66 7.21; O3 7.88 10.50 9.53; C4 7.10 9.92 10.53; C5 7.89 8.81 11.23; N6 8.56 7.96 10.22; C7 9.53 7.06 10.86; C8 7.59 7.19 9.43; H9 6.82 10.66 11.30; H10 6.16 9.52 10.12; H11 7.25 8.20 11.88; H12 8.68 9.26 11.83; H13 9.03 6.38 11.56; H14 10.27 7.66 11.38; H15 10.03 6.47 10.10; H16 8.13 6.60 8.69; H17 7.00 6.52 10.07; H18 6.92 7.87 8.90; O19 11.12 9.73 9.95; C20 11.90 10.88 9.95; C21 11.12 12.04 9.35; N22 10.43 11.61 8.12; C23 9.46 12.62 7.68; C24 11.39 11.31 7.04; H25 12.84 10.72 9.40; H26 12.20 11.16 10.98; H27 11.76 12.92 9.15; H28 10.33 12.34 10.05; H29 8.95 12.26 6.78; H30 8.72 12.77 8.46; H31 9.96 13.57 7.44; H32 10.84 10.97 6.16; H33 11.98 12.20 6.79; H34 12.06 10.51 7.35"}, {"state": "ScF₃", "formula": "ScF₃", "bonded_neighbours_Å": {"Sc1": "F3 1.84, F4 1.84, F2 1.84"}, "bader_charges_e": {"Sc1": 2.16, "F4": -0.72}}, {"state": "the surface without its Sc atom and 3 F, with its other metal atoms free to change sites", "formula": "Sc₂₉F₈₇", "other_starts_relaxed_by_dft_lie_higher_by_eV": [0.77, 0.79, 0.99, 1.0, 1.0, 1.1, 1.26], "bonded_neighbours_Å": {"Sc29": "F69 1.92, F96 1.96, F97 2.02, F91 2.02, F95 2.12", "F95": "Sc22 2.11, Sc29 2.12", "F69": "Sc29 1.92, Sc13 2.10", "F97": "Sc29 2.02, Sc23 2.17", "F96": "Sc29 1.96, Sc25 2.12", "F91": "Sc29 2.02, Sc26 2.12", "Sc26": "F81 1.95, F103 2.03, F104 2.04, F98 2.08, F109 2.09, F91 2.12", "Sc21": "F63 1.96, F105 2.04, F93 2.07, F107 2.10, F108 2.10, F92 2.10"}, "gap_eV": {"r²SCAN+rVV10": 5.53, "HSE06-D3(BJ)": 7.13}, "dipole_e_Å": 1.14}]}, "notes_on_the_results": {"doubts": ["In the surface with 2 dmae on its Sc atom and 2 F fewer the ligands come within 2.2 Å of their periodic images, so its energy is that of a crowded layer.", "In the surface without its Sc atom and 3 F, 3 atoms that lay over 6 Å from the site have moved by over 0.9 Å, so its energy includes a wider rearrangement, and may depend on the cell.", "Against the bulk crystal the vacancy costs 1.28 eV in r²SCAN+rVV10 but 1.83 in HSE06-D3(BJ), so its form may be peculiar to the former."]}, "run_times": ["r²SCAN+rVV10 relaxation in our DFT code, with the learned potential PET-MAD choosing the steps, 24 runs (116 to 150 atoms): 44 to 514 s each on 16 vCPUs (AMD EPYC, AMD EPYC 9755, Intel Xeon).", "r²SCAN+rVV10 single point in our DFT code, with a search for lower electronic states, 24 runs (116 to 150 atoms): 87 to 503 s each on 16 vCPUs (AMD EPYC, AMD EPYC 9755, Intel Xeon).", "search for low forms with the learned potential PET-MAD and D3(BJ), 5 runs (116 to 150 atoms): 1,313 to 4,666 s each on 16 vCPUs (AMD EPYC, Intel Xeon).", "search for low forms with the learned potential PET-MAD and D3(BJ), 3 runs (116 to 120 atoms): 1,536 to 3,007 s each on 32 vCPUs (AMD EPYC).", "rev-vdW-DF2 single point in our DFT code, with a search for lower electronic states, 5 runs (116 to 150 atoms): 55 to 153 s each on 16 vCPUs (AMD EPYC, AMD EPYC 9755, Intel Xeon).", "RPBE single point in our DFT code, with a search for lower electronic states, 5 runs (116 to 150 atoms): 38 to 146 s each on 16 vCPUs (AMD EPYC, AMD EPYC 9755).", "HSE06-D3(BJ) single point in our DFT code, with a search for lower electronic states, 4 runs (116 to 150 atoms): 18 to 24 s each on one H100.", "ωB97M-V single point in our DFT code, with a search for lower electronic states (120 atoms): 54 s on one H200.", "HSE06-D3(BJ) single point in our DFT code, with a search for lower electronic states (135 atoms): 650 s on 16 vCPUs (AMD EPYC).", "a run of our DFT code that needed more memory (135 atoms): 1,307 s on 16 vCPUs (Intel Xeon).", "ωB97M-V single point in our DFT code, with a search for lower electronic states, 4 runs (116 to 150 atoms): 52 to 74 s each on one H100.", "search for a molecule's low forms with the learned potential OrbMol-v2, 4 runs (2 to 34 atoms): 13 to 205 s each on 8 vCPUs (AMD EPYC).", "r²SCAN+rVV10 relaxation of a molecule in our DFT code, with the learned potential OrbMol-v2 choosing the steps, 4 runs (2 to 34 atoms): 12 to 57 s each on 16 vCPUs (AMD EPYC).", "r²SCAN+rVV10 single point of a molecule in our DFT code, with a search for lower electronic states, 3 runs (2 to 17 atoms): 32 to 51 s each on 8 vCPUs (AMD EPYC).", "rev-vdW-DF2 single point of a molecule in our DFT code, with a search for lower electronic states, 3 runs (2 to 17 atoms): 18 to 31 s each on 8 vCPUs (AMD EPYC).", "RPBE single point of a molecule in our DFT code, with a search for lower electronic states, 3 runs (2 to 17 atoms): 9 to 18 s each on 8 vCPUs (AMD EPYC).", "HSE06-D3(BJ) single point of a molecule in our DFT code, with a search for lower electronic states (17 atoms): 17 s on one H200.", "ωB97M-V single point of a molecule in our DFT code, with a search for lower electronic states (17 atoms): 19 s on one H200.", "HSE06-D3(BJ) single point of a molecule in our DFT code, with a search for lower electronic states, 2 runs (2 to 4 atoms): 19 to 24 s each on 8 vCPUs (AMD EPYC).", "ωB97M-V single point of a molecule in our DFT code, with a search for lower electronic states, 2 runs (2 to 4 atoms): 60 to 66 s each on 8 vCPUs (AMD EPYC).", "r²SCAN+rVV10 single point of a molecule in our DFT code, with a search for lower electronic states (34 atoms): 70 s on 16 vCPUs (AMD EPYC).", "rev-vdW-DF2 single point of a molecule in our DFT code, with a search for lower electronic states (34 atoms): 60 s on 16 vCPUs (AMD EPYC 9755).", "RPBE single point of a molecule in our DFT code, with a search for lower electronic states (34 atoms): 33 s on 16 vCPUs (AMD EPYC).", "HSE06-D3(BJ) single point of a molecule in our DFT code, with a search for lower electronic states (34 atoms): 186 s on 16 vCPUs (Intel Xeon).", "ωB97M-V single point of a molecule in our DFT code, with a search for lower electronic states (34 atoms): 297 s on 16 vCPUs (Intel Xeon).", "r²SCAN+rVV10 single point of the bulk crystal in our DFT code, with a search for lower electronic states (4 atoms): 5 s on 16 vCPUs (AMD EPYC).", "rev-vdW-DF2 single point of the bulk crystal in our DFT code, with a search for lower electronic states (4 atoms): 4 s on 16 vCPUs (AMD EPYC).", "RPBE single point of the bulk crystal in our DFT code, with a search for lower electronic states (4 atoms): 5 s on 16 vCPUs (AMD EPYC).", "HSE06-D3(BJ) single point of the bulk crystal in our DFT code, with a search for lower electronic states (4 atoms): 13 s on one H200.", "ωB97M-V single point of the bulk crystal in our DFT code, with a search for lower electronic states (4 atoms): 16 s on one H200."]}